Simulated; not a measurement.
{"formula": "MgIn4SnSe8", "space_group": "R3m", "property": "lattice thermal conductivity", "of": {"temperature_K": 600}, "method": {"name": "the phonons' Boltzmann equation with three-phonon, four-phonon and isotope scattering but none by electrons, and wave-like tunnelling between branches, on forces from r²SCAN+rVV10", "program": "The DFT code, phono3py 4.13 and FourPhonon 1.3, with our own scripts for the force constants", "known_error": "In our tests near 300 K, some in PBEsol, crystals that were too anharmonic for this method or had imaginary modes came out at 0.3 to 4 times the measured value."}, "notes": ["The crystal is taken as perfectly ordered, and any mixing of its elements on one kind of site, as in a solid solution, would usually lower the conductivity, and greatly if their masses differ widely.", "An element's sites are numbered in the order in which the structure lists them.", "The supercells' electrons are smeared by 0.2 eV, which weakens any anomaly that comes from the Fermi surface.", "Wavevectors q are in the reciprocal axes of the conventional cell.", "The values leave out spin–orbit coupling."], "caution": "Some of these results are doubtful; see the notes after them.", "values": {"conductivity_W_per_m_K": null}, "structure": {"cell": {"a": 8.138, "c": 19.693}, "sites": [["Mg", "3a", 0, 0, 0], ["In", "3a", 0, 0, 0.2416], ["In", "9b", 0.17, 0.83, 0.4549], ["Sn", "3a", 0, 0, 0.6271], ["Se", "3a", 0, 0, 0.3793], ["Se", "3a", 0, 0, 0.8666], ["Se", "9b", 0.1627, 0.8373, 0.7134], ["Se", "9b", 0.1756, 0.8244, 0.2001]], "relaxed_in": "r²SCAN+rVV10", "starting_structure": "a calculated one from the Alexandria database"}, "ground_state": {"method": "r²SCAN+rVV10", "program": "dft", "energy_above_hull_meV_per_atom": 66, "magnetic_order": "none"}, "notes_on_the_results": {"notes": ["The conductivity isn't settled, since in displacements as large as thermal motion's at 600 K the cubic forces are 32.3% of the harmonic ones, and we trust force constants of the lattice at rest only up to 30%. The fitted force constants give no imaginary phonon.", "Its phonons' widths are on average 9.7% of their frequencies, where we trust this perturbation theory only up to 8%. The solution itself came to 0.74 W/(m K), as a mean over directions. That and the figures below may be far off, and count as no values. In our tests, crystals that were too anharmonic mostly came out at 0.4 to 0.9 times their measured conductivities, but CuI at 4 times. The force constants were fitted to the forces in 100 randomly displaced supercells, without the long-range forces of Born charges, which need a gap.", "By direction, the solution came to 0.75 W/(m K) in the plane of a and b, and 0.72 along c.", "In r²SCAN+rVV10 the crystal has no gap, or one of under 0.1 eV. Heat that electrons carry, which is most of a good metal's, is left out, and so is their scattering of phonons. In our test, InAs, InSb and black phosphorus, whose calculated gaps are under 0.1 eV, came within 13% of their measured conductivities. Cu, TiC and θ-TaN came within 15% of the lattice's part in published calculations that have that scattering, but W was 4 times as high. Al was about 2 to 3.5 times as high as published even without it. TiN, HfN, TaC and NbC, which were checked for their high values, were 4 to 9 times as high as published lattice parts.", "The heat capacity is 1.53 MJ/(m³ K). In displacements as large as classical thermal motion's, the cubic forces are 32% of the harmonic ones. The strongest bonds set that figure, which says little of a loosely held atom. Over all the modes, most of which carry little heat, the phonons' widths are on average 9.7% of their frequencies. Four-phonon collisions make 19% of the scattering of those that carry the heat.", "Half of the heat is carried by phonons below 23 cm⁻¹, and nine tenths below 69, in a spectrum that reaches 268 and whose widest gap runs from 210 to 242. Half is carried by free paths of over 21 nm, in modes that hold 0.36% of the heat capacity. Half is carried by phonons that are faster than 1.8 km/s, and half by those that live longer than 11 ps. These medians follow whichever modes still carry the heat, so more scattering can raise them.", "By frequency, in steps of 10 cm⁻¹ from zero, the shares of the heat are 12, 20, 36, 9, 7, 3, 3, 3, 1 and 1%, with 4% above 100. By branch, counted from the lowest at each wavevector, the first 6 carry 19, 31, 23, 3, 3 and 5%, and the other 36 together 16%.", "These are the 8 modes with the largest shares of the heat on this mesh of 729 wavevectors, each with its number of equivalent wavevectors, its frequency, speed and lifetime, and their joint share: branch 3 at q = (1/9, 0, 0), ×6, 20 cm⁻¹, 3.9 km/s, 24 ps, 10.9%; branch 2 at q = (1/9, 0, 0), ×6, 10 cm⁻¹, 1.9 km/s, 46 ps, 5.3%; branch 3 at q = (1/9, 0, 1/3), ×6, 29 cm⁻¹, 3.6 km/s, 10 ps, 3.9%; branch 2 at q = (0, 1/9, 1/3), ×6, 15 cm⁻¹, 1.9 km/s, 36 ps, 3.8%; branch 3 at q = (0, 0, 1/3), ×2, 21 cm⁻¹, 3.6 km/s, 21 ps, 3.4%; branch 1 at q = (1/9, 0, 0), ×6, 7 cm⁻¹, 1.6 km/s, 46 ps, 3.4%; branch 3 at q = (0, 1/9, 1/3), ×6, 26 cm⁻¹, 3.2 km/s, 11 ps, 3.3%; branch 2 at q = (1/9, 0, 1/3), ×6, 15 cm⁻¹, 1.9 km/s, 24 ps, 2.6%. The modes nearest Γ also stand for the longer waves that the mesh misses, so their shares, and those of the lowest frequencies, depend on the mesh. The four-phonon rates are sampled at random, so the lifetime and share of a mode that is scattered mostly that way can be far off.", "It would be 17% higher without four-phonon scattering, the same with one isotope of each element, and the same by relaxation times, which treat every collision as resisting the flow. Tunnelling between modes gives 32% of it, or 0.24 W/(m K), which is left out of the shares of the heat above. Our own correction for the longest sound waves, which phono3py's mesh samples poorly, gives 11% of the conductivity. In grains of 100 nm, whose walls scatter every phonon, it is 0.62 W/(m K), or 84% as much. That includes 0.24 W/(m K) of tunnelling, which was calculated again with the walls' scattering added to the modes' widths. Of the heat in those grains, tunnelling aside, half is carried below 27 cm⁻¹ and nine tenths below 76, and the lowest three branches carry 66%. With tunnelling, the conductivity within such a grain is 0.62 W/(m K) along a, 0.62 along b and 0.60 along c. Tunnelling isn't calculated again for the mean values without four-phonon scattering and with one isotope of each element, but is held at 0.24 W/(m K).", "By the fitted force constants, the lowest optical mode at Γ is 34 cm⁻¹, with 44% of its kinetic energy on In (43% on In2), 31% on Se (12% on Se3 and 10% on Se4) and 26% on Sn; and the lowest mode of the waves that double the cell, at q = (1/2, 0, 1/2), is 25 cm⁻¹, moving the atoms mostly along c, with 46% of its kinetic energy on Se (20% on Se3 and 20% on Se4), 33% on In (28% on In2) and 20% on Sn. Under 40 cm⁻¹ the fit can be off by tens of cm⁻¹, and can hide a weak instability. A mode can be low because its atoms are heavy, so these shares needn't show which atom is held most loosely.", "At 600 K its phonons are strongly damped. Heat then also shifts their frequencies, which is left out, and can change the value by a third or more.", "A separate calculation of its harmonic spectrum, by frozen waves, found no imaginary mode at its own wavevectors."]}, "run_times": {"this_property": ["Drawing of randomly displaced supercells: 1 s on 4 vCPUs (AMD EPYC).", "r²SCAN+rVV10 single point, 104 runs: from 25 s (56 atoms, 9 k-points) to 3.3 min (70 atoms, 30 k-points) on 16 vCPUs, summing to 2.1 h.", "phono3py and FourPhonon, phonon Boltzmann transport with three-phonon scattering and randomly sampled four-phonon processes, after a fit of force constants to given forces (14 atoms, 729 three-phonon q-points): 7.3 min on 16 vCPUs (AMD EPYC).", "Together these used 36 vCPU-hours."]}}